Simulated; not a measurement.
{"formula": "Sr2Zn5Ga3", "space_group": "P-4m2", "property": "Bader charges", "method": {"name": "r²SCAN, with Bader's analysis of the density", "program": "our DFT code", "known_error": "In our tests on over 100 crystals, our DFT code's and VASP's mean charges of an element differed by 0.01 e in the median, and by about 0.3 e at most, in perchlorates, where our DFT code's match a calculation with all the electrons."}, "notes": ["Sites are numbered by element in the order of the structure's list, and are given only where an element's atoms differ by 0.05 e or more.", "A Bader charge is not an oxidation state: in a salt it's usually smaller, and in an alloy it also counts how the atoms share the space.", "Our own script averages the atoms' charges, and gives any maximum of the density on a bond between two like atoms of a non-metal or metalloid to those atoms.", "Electrons between the atoms, as in an electride, count as an atom's unless the density has a maximum there."], "values": {"mean_charges_e": {"Sr": 1.36, "Zn": -0.29, "Ga": -0.42}, "charges_of_unlike_sites_e": {"Zn1": -0.25, "Zn2": -0.24, "Zn3": -0.15, "Zn4": -0.4, "Ga1": -0.25, "Ga2": -0.51}, "mean_basin_volumes_Å3": {"Sr": 19.1, "Zn": 19.6, "Ga": 21.8}}, "structure": {"cell": {"a": 4.35, "c": 10.655}, "sites": [["Sr", "2g", 0, 0.5, 0.2489], ["Zn", "1a", 0, 0, 0], ["Zn", "1b", 0.5, 0.5, 0], ["Zn", "1c", 0.5, 0.5, 0.5], ["Zn", "2g", 0, 0.5, 0.8752], ["Ga", "1d", 0, 0, 0.5], ["Ga", "2g", 0, 0.5, 0.636]], "relaxed_in": "r²SCAN", "starting_structure": "a calculated one from the Alexandria database"}, "ground_state": {"method": "r²SCAN", "program": "our DFT code", "energy_above_hull_meV_per_atom": 45, "magnetic_order": "none"}, "run_times": {"this_property": ["Our DFT code, r²SCAN single point with Bader charges (10 atoms, 432 k-points): 42 s on 4 vCPUs (AMD EPYC)."]}}